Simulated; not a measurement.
{"formula": "Sc4Pd3Ag", "space_group": "P4/mmm", "property": "electric field gradients and quadrupole couplings", "method": {"name": "r²SCAN", "program": "our DFT code", "known_error": "In our tests on 74 crystals, 83 quadrupole couplings of various elements lay typically 10% from the measured ones, and within 25% four times in five, though small ones can be far off."}, "notes": ["The gradients are for atoms at rest. Vzz is the tensor's principal value of largest size. A coupling is the size of eQVzz/h, for the isotope's tabulated quadrupole moment Q (Stone, IAEA, INDC(NDS)-0833, 2021). A site's number counts its element's sites in the structure's order."], "caution": "Some of these results are doubtful; see the notes after them.", "values": {"sites": {"Sc1": {"Vzz_1e21_V_per_m2": 0.69, "asymmetry": 0.0, "Vzz_axis": "along c", "isotope": "45Sc", "quadrupole_coupling_size_MHz": 3.65, "highest_NQR_line_MHz": 0.782}, "Sc2": {"Vzz_1e21_V_per_m2": -0.17, "asymmetry": 0.0, "Vzz_axis": "along c", "isotope": "45Sc", "quadrupole_coupling_size_MHz": 0.931, "highest_NQR_line_MHz": 0.199}, "Pd1": {"Vzz_1e21_V_per_m2": -1.36, "asymmetry": 0.0, "isotope": "105Pd", "quadrupole_coupling_size_MHz": 21.6, "highest_NQR_line_MHz": 6.49}, "Pd2": {"Vzz_1e21_V_per_m2": -0.67, "asymmetry": 0.0, "isotope": "105Pd", "quadrupole_coupling_size_MHz": 10.7, "highest_NQR_line_MHz": 3.21}, "Ag": {"Vzz_1e21_V_per_m2": 1.95, "asymmetry": 0.0}}}, "structure": {"cell": {"a": 3.331, "c": 13.24}, "sites": [["Sc", "2g", 0, 0, 0.1219], ["Sc", "2g", 0, 0, 0.3657], ["Pd", "1c", 0.5, 0.5, 0], ["Pd", "2h", 0.5, 0.5, 0.2436], ["Ag", "1d", 0.5, 0.5, 0.5]], "relaxed_in": "r²SCAN", "starting_structure": "a guess, made by putting other elements into another crystal's structure, and relaxing or resizing it with learned potentials"}, "ground_state": {"method": "r²SCAN", "program": "our DFT code", "energy_above_hull_meV_per_atom": 0, "magnetic_order": "none"}, "notes_on_the_results": {"notes": ["At Sc1, a coarser mesh of k-points changes the gradient by 7%.", "At Sc2, a coarser mesh of k-points changes the gradient by 20%.", "The gradient at Pd1 and Pd2 is what is left of large parts that cancel. In our repeats of gradients over 0.3 × 10²¹ V/m² that passed our other checks, our DFT code's and VASP's sizes differed by over a quarter at 3 of 36 sites of Pd and 12 of 55 of Pt.", "At Pd1, Pd2 and Ag, a coarser mesh of k-points may change the gradient by up to a quarter, or by 0.04 × 10²¹ V/m² where it is small."]}, "run_times": {"this_property": ["Our DFT code, r²SCAN single point with electric field gradients (8 atoms, 2,592 k-points): 16 s on 16 vCPUs (AMD EPYC).", "Our DFT code, r²SCAN single point with electric field gradients (8 atoms, 1,350 k-points): 35 s on 4 vCPUs (AMD EPYC).", "Together these used 6.6 vCPU-minutes."]}}